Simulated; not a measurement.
{"formula": "Mn2As", "space_group": "P4/nmm", "property": "shifts of the vibrations at Γ with pressure", "method": {"name": "harmonic modes at Γ, from force constants by displacements in r²SCAN, in cells with 2% less and more volume, with the shape and atoms relaxed, in the same magnetic order", "program": "The DFT code, with our own scripts for the modes and their slopes", "known_error": "In our only test on a metal, Sb, the slope was nearly twice the measured one, while in 14 insulators without moments, half of 62 measured slopes, all under 10 cm⁻¹ per GPa, were met within 0.4."}, "notes": ["A Grüneisen parameter is −d ln ν/d ln V, and a slope is that times the frequency over the bulk modulus, both at zero pressure and 0 K.", "In our tests, two codes' Grüneisen parameters differed by up to 0.15 for lines above 170 cm⁻¹, and mostly by up to 0.4 for those from 90 to 150, and none under 90 was compared. For a line near 90 cm⁻¹ that pressure softens fast, they were −5.9 and −4.4.", "In our tests on 20 non-magnetic metals in r²SCAN, 1.5 times the k-points along each axis changed the highest line's Grüneisen parameter by 3% or less in 18, and by 10 and 14% in the other two.", "The k-points can move a metal's low modes far: in our tests a denser mesh raised one by half in one metal, and made a large imaginary one real in another.", "The remaining notes are on the crystal's structure and ground state.", "r²SCAN can give a metal moments that are too large, or that the real one lacks, and can choose the wrong order.", "r²SCAN's large moments on Mn made several metals' volumes over 5% too large in our tests."], "caution": "Some of these results are doubtful; see the notes after them.", "values": {"highest_mode_slope_cm-1_per_GPa": 5.0, "highest_mode_gruneisen_parameter": 1.44, "least_gruneisen_parameter_of_modes_from_50_cm-1": 0.8, "modes": [{"frequency_cm-1": 93, "symmetry": "Eg", "allowed_in": "Raman", "gruneisen_parameter": 0.9, "slope_cm-1_per_GPa": 1.2, "kinetic_energy_and_motion": "Mn 65%, As 35%"}, {"frequency_cm-1": 132, "symmetry": "Eu", "allowed_in": "infrared", "gruneisen_parameter": 2.8, "slope_cm-1_per_GPa": 4.9, "kinetic_energy_and_motion": "Mn 91%"}, {"frequency_cm-1": 142, "symmetry": "A1g", "allowed_in": "Raman", "gruneisen_parameter": 0.8, "slope_cm-1_per_GPa": 1.5, "kinetic_energy_and_motion": "Mn 66%, As 34%"}, {"frequency_cm-1": 155, "symmetry": "Eg", "allowed_in": "Raman", "gruneisen_parameter": 3.0, "slope_cm-1_per_GPa": 6.2, "kinetic_energy_and_motion": "As 51%, Mn 49%; stretches Mn–As"}, {"frequency_cm-1": 180, "symmetry": "B1g", "allowed_in": "Raman", "gruneisen_parameter": 1.75, "slope_cm-1_per_GPa": 4.3, "kinetic_energy_and_motion": "Mn 100%"}, {"frequency_cm-1": 194, "symmetry": "Eu", "allowed_in": "infrared", "gruneisen_parameter": 1.26, "slope_cm-1_per_GPa": 3.3, "kinetic_energy_and_motion": "As 51%, Mn 49%; stretches Mn–As"}, {"frequency_cm-1": 214, "symmetry": "A2u", "allowed_in": "infrared", "gruneisen_parameter": 1.45, "slope_cm-1_per_GPa": 4.2, "kinetic_energy_and_motion": "Mn 98%"}, {"frequency_cm-1": 218, "symmetry": "A1g", "allowed_in": "Raman", "gruneisen_parameter": 1.42, "slope_cm-1_per_GPa": 4.2, "kinetic_energy_and_motion": "As 66%, Mn 34%"}, {"frequency_cm-1": 236, "symmetry": "A2u", "allowed_in": "infrared", "gruneisen_parameter": 1.54, "slope_cm-1_per_GPa": 4.9, "kinetic_energy_and_motion": "As 57%, Mn 43%; stretches Mn–As"}, {"frequency_cm-1": 259, "symmetry": "Eg", "allowed_in": "Raman", "gruneisen_parameter": 1.44, "slope_cm-1_per_GPa": 5.0, "kinetic_energy_and_motion": "Mn 86%"}], "bulk_modulus_GPa": 74, "percent_change_of_axes_for_1_percent_of_volume": {"a": 0.42, "c": 0.15}}, "structure": {"origin_choice": 2, "cell": {"a": 3.868, "c": 6.292}, "sites": [["Mn", "2a", 0.75, 0.25, 0], ["Mn", "2c", 0.25, 0.25, 0.328], ["As", "2c", 0.25, 0.25, 0.7322]], "relaxed_in": "r²SCAN", "starting_structure": "a measured one from the Crystallography Open Database"}, "ground_state": {"method": "r²SCAN", "program": "dft", "energy_above_hull_meV_per_atom": 0, "magnetic_order": "antiferromagnetic", "kind_of_order_is_decided_in_this_method": false}, "notes_on_the_results": {"notes": ["If it's really a metal, free electrons largely hide the infrared lines.", "A separate calculation of its harmonic spectrum, by frozen waves, found no imaginary mode at its own wavevectors.", "The remaining notes are on the crystal's structure and ground state.", "Its volume ends 6% larger than in the measured structure from which it began, which is beyond the usual error.", "The magnetic order is undecided, since the lowest states are too close to rank with confidence."]}, "run_times": {"this_property": ["r²SCAN relaxation in a fixed cell, 5 runs (12 atoms, 486 k-points, spin-polarised): from 11 s (1 step) to 21 s (4 steps) on 16 vCPUs (AMD EPYC), summing to 83 s.", "r²SCAN finite-difference Γ-point phonons with their ground state, 3 runs (12 atoms, 486 k-points, spin-polarised): 9.9 to 15 min each on 16 vCPUs, summing to 36 min.", "Together these used 10 vCPU-hours."]}}